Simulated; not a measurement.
{"formula": "Cs2TaI4Cl2", "space_group": "C2/m", "property": "band gap", "method": {"name": "HSE06, without phonons or spin–orbit coupling", "program": "dft", "known_error": "In our one test on a magnet of a 4d or 5d metal HSE06's gap was about 2 eV wider than the measured one, and in 44 magnetic insulators of 3d metals it missed by 0.7 eV on average."}, "notes": ["Whether the gap is direct is judged in the zone of the magnetic cell, which is twice as large as the crystal's primitive cell and folds its bands.", "Spin–orbit coupling, which is left out, may narrow this gap.", "In our tests on 207 iodides, it took 0.2 eV off the gap in the median, and up to 0.5.", "An atomic sphere holds only a third to three quarters of a 4d or 5d ion's spin.", "The remaining notes are on the crystal's structure and ground state.", "The magnetic orders were compared without spin–orbit coupling, which is strong on Ta, and can change which is lowest.", "r²SCAN+rVV10 can choose the wrong magnetic order, or give one to a crystal that really has none."], "structure": {"cell": {"a": 13.215, "b": 8.156, "c": 6.534, "beta": 98.72}, "sites": [["Cs", "4i", 0.3497, 0, 0.2184], ["Ta", "2a", 0, 0, 0], ["I", "8j", 0.1032, 0.2439, 0.2614], ["Cl", "4i", 0.1345, 0, 0.8021]], "relaxed_in": "r²SCAN+rVV10", "starting_structure": "a calculated one from the Alexandria database"}, "values": {"band_gap_eV": 1.57, "gap_type": "direct", "least_direct_gap_eV": 1.57, "band_gap_with_spin_orbit_eV": null, "sizes_of_the_largest_moments_within_atomic_spheres_μB": {"Ta": 0.53}}, "ground_state": {"method": "r²SCAN+rVV10", "program": "dft", "energy_above_hull_meV_per_atom": 13, "band_gap_eV": 0.74, "band_gap_with_spin_orbit_eV": 0.71, "magnetic_order": "antiferromagnetic"}, "notes_on_the_results": {"notes": ["HSE06 with spin–orbit coupling isn't set up here for magnets. The change that the coupling makes in r²SCAN+rVV10 would leave a gap of 1.54 eV, but what it does to this partly filled shell there needn't hold in HSE06."]}, "run_times": {"this_property": ["HSE06 single point with band energies (18 atoms, 12 k-points, bands at 6 k-points, spin-polarised): 67 s on 32 vCPUs (Intel Xeon)."]}}